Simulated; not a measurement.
{"formula": "Cu2HgSnTeSe3", "space_group": "Cm", "property": "Mössbauer parameters", "of": {"nucleus": "119Sn"}, "method": {"name": "r²SCAN+rVV10", "program": "dft", "known_error": "In our tests its isomer shifts missed 27 measured ones by 0.12 mm/s on average, and its splittings were typically a quarter off, and too large for tin(II)."}, "notes": ["The parameters are for atoms at rest. Velocities are for the γ ray of 23.87 keV. The splitting has the sign of eQVzz, for the excited level's tabulated quadrupole moment Q of −132 mb (Stone, IAEA, INDC(NDS)-0833, 2021).", "The isomer shift is against CaSnO₃ or SnO₂, from the density at the nucleus by a straight line that is fitted to the measured shifts of 27 sites. How well it ranks similar crystals hasn't been tested.", "Spin–orbit coupling is left out, which can move the gradients at and beside Hg, Sn and Te. In our tests it moved some heavy elements' by next to nothing, and Bi's in Bi₂Se₃ by over half.", "The remaining notes are on the crystal's structure and ground state.", "r²SCAN+rVV10 puts Cu's and Ag's filled d levels too high, so such a compound's gap is typically 0.6 to 1.1 eV too narrow, and can close."], "structure": {"cell": {"a": 8.397, "b": 8.381, "c": 7.146, "beta": 125.48}, "sites": [["Cu", "4b", 0, 0.2364, 0], ["Hg", "2a", 0.4911, 0, 0.4811], ["Sn", "2a", 0.9775, 0, 0.482], ["Te", "2a", 0.381, 0, 0.7807], ["Se", "2a", 0.8841, 0, 0.7686], ["Se", "4b", 0.3507, 0.2574, 0.2053]], "relaxed_in": "r²SCAN+rVV10", "starting_structure": "a calculated one from the Open Quantum Materials Database"}, "values": {"sites": {"Sn": {"isomer_shift_mm_per_s": 1.97, "quadrupole_splitting_mm_per_s": 0.19, "Vzz_1e21_V_per_m2": -2.16, "asymmetry": 0.63, "Vzz_axis": "at 73° to its shortest bond (to Se)"}}}, "ground_state": {"method": "r²SCAN+rVV10", "program": "dft", "energy_above_hull_meV_per_atom": 30, "magnetic_order": "none"}, "notes_on_the_results": {"notes": ["By Löwdin's projections, Sn's valence shell holds 1.38 s and 2.08 p electrons, of which the p orbital along the axis of Vzz holds 0.71 electrons, and the two across it 0.69 each on average. These counts move charge from anions to cations, so they compare only between sites with like neighbours, and to about 0.03 electron. In our tests an imbalance of under 0.2 electron followed the gradient poorly. In a few test crystals an s electron was worth about +3.6 mm/s of shift, and a p electron −0.4."]}, "run_times": {"this_property": ["r²SCAN+rVV10 single point with electric field gradients, 2 runs (8 atoms): 41 s (972 k-points) and 64 s (2,025 k-points) on 16 vCPUs (AMD EPYC).", "r²SCAN+rVV10 single point (8 atoms, 420 k-points): 29 s on 16 vCPUs (AMD EPYC).", "Together these used 36 vCPU-minutes."]}}